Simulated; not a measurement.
{"formula": "Mg2Pt4Zn3", "space_group": "C2/m", "property": "Bader charges", "method": {"name": "r²SCAN, with Bader's analysis of the density", "program": "our DFT code", "known_error": "In our tests on over 100 crystals, our DFT code's and VASP's mean charges of an element differed by 0.01 e in the median, and by about 0.3 e at most, in perchlorates, where our DFT code's match a calculation with all the electrons."}, "notes": ["Sites are numbered by element in the order of the structure's list, and are given only where an element's atoms differ by 0.05 e or more.", "A Bader charge is not an oxidation state: in a salt it's usually smaller, and in an alloy it also counts how the atoms share the space.", "Our own script averages the atoms' charges, and gives any maximum of the density on a bond between two like atoms of a non-metal or metalloid to those atoms.", "Electrons between the atoms, as in an electride, count as an atom's unless the density has a maximum there.", "The values leave out spin–orbit coupling."], "structure": {"cell": {"a": 8.278, "b": 4.032, "c": 8.209, "beta": 103.72}, "sites": [["Mg", "4i", 0.3254, 0, 0.7815], ["Pt", "4i", 0.0182, 0, 0.3339], ["Pt", "4i", 0.3357, 0, 0.1119], ["Zn", "2a", 0, 0, 0], ["Zn", "4i", 0.3454, 0, 0.4435]], "relaxed_in": "r²SCAN", "starting_structure": "a calculated one from the Alexandria database"}, "values": {"mean_charges_e": {"Mg": 1.63, "Pt": -1.12, "Zn": 0.41}, "charges_of_unlike_sites_e": {"Pt1": -1.15, "Pt2": -1.09, "Zn1": 0.5, "Zn2": 0.36}, "mean_basin_volumes_Å3": {"Mg": 5.0, "Pt": 21.6, "Zn": 12.1}}, "ground_state": {"method": "r²SCAN", "program": "our DFT code", "energy_above_hull_meV_per_atom": 51, "magnetic_order": "none"}, "run_times": {"this_property": ["Our DFT code, r²SCAN single point with Bader charges (9 atoms, 720 k-points): 18 s on 16 vCPUs (Intel Xeon)."]}}